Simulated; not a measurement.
{"formula": "LaAcAg2Ge2", "space_group": "P-3m1", "property": "band gap", "method": {"name": "HSE06, without phonons or spin–orbit coupling, but for the values that name the coupling", "program": "dft", "known_error": "In our tests HSE06 closed several narrow gaps, of up to 0.3 eV, and an optical one of 0.75 eV. A zero can also be false where the real crystal has a lower symmetry."}, "structure": {"cell": {"a": 4.579, "c": 8.324}, "sites": [["La", "1a", 0, 0, 0], ["Ac", "1b", 0, 0, 0.5], ["Ag", "2d", "1/3", "2/3", 0.2385], ["Ge", "2d", "1/3", "2/3", 0.7605]], "relaxed_in": "r²SCAN", "starting_structure": "a calculated one from the Alexandria database"}, "values": {"band_gap_eV": 0.0, "band_gap_with_spin_orbit_eV": 0.0}, "ground_state": {"method": "r²SCAN", "program": "dft", "energy_above_hull_meV_per_atom": 2, "band_gap_eV": 0.0, "band_gap_with_spin_orbit_eV": 0.0, "magnetic_order": "none"}, "notes_on_the_results": {"notes": ["When HSE06 is made self-consistent with spin–orbit coupling, there is still no gap."]}, "run_times": {"this_property": ["HSE06 single point with band energies (6 atoms, 144 k-points, bands at 1 k-point): 43 s on 16 vCPUs (Intel Xeon).", "r²SCAN+SOC single point with band energies (6 atoms, 196 k-points, with a search for the band edges over many further k-points): 74 s on 16 vCPUs (Intel Xeon).", "HSE06+SOC single point (6 atoms, 144 k-points): 85 min on 32 vCPUs (Intel Xeon).", "Together these used 46 vCPU-hours."]}}